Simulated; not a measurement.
{"formula": "Ca2Zn4InAl3", "space_group": "P-4m2", "property": "optical response and colour of a metal", "method": {"name": "r²SCAN", "program": "dft", "known_error": "In our tests on 21 metals, its reflectance near 633 nm missed the measured one by 4 percentage points in the median, but by 19 to 28 in copper, TiN and AuAl₂, and in an earlier test by 38 in VN."}, "notes": ["The spectrum is that of independent particles, without local fields or spin–orbit coupling. The free electrons' damping isn't calculated, but taken as 0.1 eV. The transitions between bands are smeared by 0.1 eV, and their lifetimes, which would smooth peaks and dips, are left out.", "A reflectance is a flat surface's at normal incidence, and the colour is that of its mirror reflection in daylight. They and ε are means over polarisations. The film is free-standing and has that mean ε, and the sunlight is AM1.5G. The sphere is far smaller than the wavelength, and a value for a range is a mean over photon energy. The dip is the lowest clear local minimum from 390 to 750 nm, and its place is only rough.", "The lowest plasmon is taken as the first energy at which ε₁ rises through zero with an ε₂ under 2, or under 5 if that zero is sharp. The strongest peak of energy loss can lie far higher. Over 8 eV ε₁ often grazes zero, so the plasmon can be many eV wide, and another zero could have counted. Its energy hasn't been tested against measurement."], "structure": {"cell": {"a": 4.243, "c": 11.145}, "sites": [["Ca", "2g", 0, 0.5, 0.2407], ["Zn", "1a", 0, 0, 0], ["Zn", "1b", 0.5, 0.5, 0], ["Zn", "2g", 0, 0.5, 0.6481], ["In", "1c", 0.5, 0.5, 0.5], ["Al", "1d", 0, 0, 0.5], ["Al", "2g", 0, 0.5, 0.8704]], "relaxed_in": "r²SCAN", "starting_structure": "a calculated one from the Alexandria database"}, "values": {"unscreened_plasma_energy_of_free_electrons_eV": 6.1, "least_unscreened_plasma_energy_over_polarisations_eV": 5.87, "polarisation_of_plasmon_and_onset": "none, as they are those of the mean ε", "lowest_plasmon_eV": 12.69, "interband_onset_eV": null, "reflectance_percent": {"450 nm": 55, "550 nm": 59, "633 nm": 52, "650 nm": 50}, "permittivity_at_633_nm": {"ε1": 4.3, "ε2": 21}, "dip_in_reflectance": {"wavelength_nm": 730, "reflectance_percent": 47}, "interband_ε2": {"0.5 eV": 21, "0.75 eV": 19, "1 eV": 15, "1.25 eV": 12, "1.5 eV": 14, "2 eV": 22, "3 eV": 21, "5 eV": 4.7}, "colour_CIELAB": {"L*": 80, "a*": -3, "b*": 1, "C*": 3}, "sunlight_absorbed_by_an_opaque_piece_percent": 37, "daylight_through_a_10_nm_film_percent": 20, "width_of_hyperbolic_range_eV": 0.0, "absorption_of_a_small_sphere_in_water_um2_per_um3": {"400 to 700 nm": 12, "700 to 1350 nm": 7.7}, "mean_interband_ε2_from_800_to_2500_nm": 16}, "ground_state": {"method": "r²SCAN", "program": "dft", "energy_above_hull_meV_per_atom": 63, "magnetic_order": "none"}, "notes_on_the_results": {"notes": ["The free electrons' plasma energy is 6.10 eV (6.2 across c and 5.9 along c). The mean ε₁ first rises through zero at 1.64 eV, but with an ε₂ of 16 that is too damped to count as a plasmon. The lowest zero that is sharp, or has little loss, is the plasmon at 12.69 eV.", "Up to 8 eV, the mean ε₂ of the transitions between bands has local peaks of 24 at 2.1 eV and 23 at 2.9 eV. It is already over 1 at 0.3 eV, the lowest energy that is looked at, so no onset is given. A clear window, in which it stays under 1 just above the plasmon, is looked for only where the plasmon lies under 5 eV.", "At 633 nm, depending on the polarisation, it reflects 55% across c and 45% along c, a contrast of 9 points by the unrounded values.", "Between 0.5 and 5 eV, a small sphere of it in water absorbs with its most prominent peak at 1.50 eV, where its cross-section for each volume is 14 μm² per μm³ and ε is −3.4 + 6.6i for the polarisation that absorbs most. By 5 eV that cross-section has risen further, to 94. The sphere's plasmon needs ε₁ near −3.5 and a small ε₂.", "From 2.07 eV to 2.80 eV, ε₁ is negative for one polarisation and positive for another, and that is the widest of several such stretches. But to count as hyperbolic it has to be larger in size than ε₂ in both, and no such range is 0.05 eV wide. Within that stretch it comes nearest at 2.19 eV, where ε is −5.3 + 25i across c and 4.3 + 20i along c."]}, "run_times": {"this_property": ["r²SCAN single point with independent-particle optics (10 atoms, 294 k-points, 147-point k-mesh for the optics, 115 bands, k·p interpolation between the k-points): 79 s on 4 vCPUs (AMD EPYC)."]}}